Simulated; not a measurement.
{"formula": "CoPd5P", "space_group": "P4/mmm", "property": "magnetic moments under pressure", "method": {"name": "r²SCAN, from cells of slightly less and more volume with the shape and atoms relaxed, at 0 K", "program": "dft", "known_error": "In our tests of r²SCAN on three strongly magnetic metals, the net moment's fall with pressure was within 12% of the measured one in two of them, but three times too small in YFe₂, and in 29 crystals whose d ln m/d ln V was 1 or more, another meta-GGA found no magnetic order in half, and typically differed by a factor of two in the rest."}, "notes": ["The remaining notes are on the crystal's structure and ground state.", "r²SCAN puts the magnetic metals Cr, Fe and Co too low in energy beside many of their compounds, so one that has been made can seem unstable, most of all where that element is among its competing phases.", "r²SCAN can give a metal moments that are too large, or that the real one lacks, and can choose the wrong order."], "caution": "The crystal's structure or ground state is in some doubt; see the notes after the results.", "structure": {"cell": {"a": 3.883, "c": 6.789}, "sites": [["Co", "1a", 0, 0, 0], ["Pd", "1c", 0.5, 0.5, 0], ["Pd", "4i", 0, 0.5, 0.2905], ["P", "1d", 0.5, 0.5, 0.5]], "relaxed_in": "r²SCAN", "starting_structure": "a calculated one from the Alexandria database"}, "values": {"log_moment_slope_with_log_volume": -0.02, "hydrostatic_bulk_modulus_GPa": 179}, "ground_state": {"method": "r²SCAN", "program": "dft", "energy_above_hull_meV_per_atom": 16, "magnetic_order": "ferromagnetic", "kind_of_order_is_decided_in_this_method": false}, "notes_on_the_results": {"notes": ["With 2% less and more volume (steps of 0.02 in ln V), and the shape and atoms relaxed, in the same magnetic order, the pressure changes by +3.77 and −3.39 GPa, which is a bulk modulus of 179 GPa. Each 1% of volume changes a by 0.32% and c by 0.36%.", "The integral of the spin density's size, which is 0.46 μB per atom, changes by +0.04% when squeezed and by −0.05% when stretched, so d ln m/d ln V is −0.02. The net moment changes by +0.007 and −0.007 μB per formula unit.", "The remaining notes are on the crystal's structure and ground state.", "The magnetic order is undecided, since the lowest states are too close to rank with confidence."]}, "run_times": {"this_property": ["r²SCAN relaxation in a fixed cell, 5 runs (7 atoms, 810 k-points, spin-polarised): from 11 s (1 step) to 16 s (3 steps) on 16 vCPUs (AMD EPYC), summing to 68 s."]}}